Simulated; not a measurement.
{"formula": "Ba2CaCu3O6", "space_group": "P4/mmm", "property": "Bader charges", "method": {"name": "r²SCAN+U (U = 3 eV on Cu), with Bader's analysis of the density", "program": "our DFT code", "known_error": "In our tests on over 100 crystals, our DFT code's and VASP's mean charges of an element differed by 0.01 e in the median, and by about 0.3 e at most, in perchlorates, where our DFT code's match a calculation with all the electrons."}, "notes": ["Sites are numbered by element in the order of the structure's list, and are given only where an element's atoms differ by 0.05 e or more.", "A Bader charge is not an oxidation state: in a salt it's usually smaller, and in an alloy it also counts how the atoms share the space.", "Our own script averages the atoms' charges, and gives any maximum of the density on a bond between two like atoms of a non-metal or metalloid to those atoms.", "Electrons between the atoms, as in an electride, count as an atom's unless the density has a maximum there.", "The remaining notes are on the crystal's structure and ground state.", "r²SCAN+U can choose the wrong magnetic order, or give one to a crystal that really has none."], "caution": "The crystal's structure or ground state is in some doubt; see the notes after the results.", "values": {"mean_charges_e": {"Ba": 1.55, "Ca": 1.58, "Cu": 0.9, "O": -1.23}, "charges_of_unlike_sites_e": {"Cu1": 0.51, "Cu2": 1.09}, "mean_basin_volumes_Å3": {"Ba": 23.5, "Ca": 11.0, "Cu": 14.2, "O": 13.0}}, "structure": {"cell": {"a": 3.838, "c": 12.098}, "sites": [["Ba", "2g", 0, 0, 0.2951], ["Ca", "1a", 0, 0, 0], ["Cu", "1d", 0.5, 0.5, 0.5], ["Cu", "2h", 0.5, 0.5, 0.1297], ["O", "2h", 0.5, 0.5, 0.3537], ["O", "4i", 0, 0.5, 0.1279]], "relaxed_in": "r²SCAN+U (U = 3 eV on Cu)", "starting_structure": "a calculated one, made by putting other elements into a structure from the Materials Project or the Crystallography Open Database and relaxing it with the learned potential PET-OMat"}, "ground_state": {"method": "r²SCAN+U", "program": "our DFT code", "energy_above_hull_meV_per_atom": 48, "magnetic_order": "antiferromagnetic", "kind_of_order_is_decided_in_this_method": false}, "notes_on_the_results": {"notes": ["The remaining notes are on the crystal's structure and ground state.", "The magnetic order is undecided, since the lowest states are too close to rank with confidence.", "The ground state's Fermi level lies about 0.4 eV below a gap of about 0.6 eV, with 2 holes between them for every 24 atoms.", "The crystal comes out as a metal with its U, which suits insulators: a U favours moments, and an order of charges or orbitals that would open a gap can be missed."]}, "run_times": {"this_property": ["Our DFT code, r²SCAN+U single point with Bader charges (24 atoms, 256 k-points, spin-polarised): 37 s on 16 vCPUs (AMD EPYC)."]}}